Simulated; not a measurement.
{"formula": "Ba3PdAg2", "space_group": "Pnma", "property": "electric field gradients and quadrupole couplings", "method": {"name": "r²SCAN", "program": "our DFT code", "known_error": "In our tests on 74 crystals, 83 quadrupole couplings of various elements lay typically 10% from the measured ones, and within 25% four times in five, though small ones can be far off."}, "notes": ["The gradients are for atoms at rest. Vzz is the tensor's principal value of largest size. A coupling is the size of eQVzz/h, for the isotope's tabulated quadrupole moment Q (Stone, IAEA, INDC(NDS)-0833, 2021). A site's number counts its element's sites in the structure's order.", "The gradient at Pd is what is left of large parts that cancel. In our repeats of gradients over 0.3 × 10²¹ V/m² that passed our other checks, our DFT code's and VASP's sizes differed by over a quarter at 3 of 36 sites of Pd and 12 of 55 of Pt."], "caution": "Some of these results are doubtful; see the notes after them.", "values": {"sites": {"Ba1": {"Vzz_1e21_V_per_m2": -4.94, "asymmetry": 0.44, "Vzz_axis": "at 34° to its shortest bond (to Pd)", "isotope": "137Ba", "quadrupole_coupling_size_MHz": 28.2, "highest_NQR_line_MHz": 14.6}, "Ba2": {"Vzz_1e21_V_per_m2": 4.34, "asymmetry": 0.87, "Vzz_axis": "at 78° to its shortest bond (to Pd)", "isotope": "137Ba", "quadrupole_coupling_size_MHz": 24.7, "highest_NQR_line_MHz": 13.8}, "Ba3": {"Vzz_1e21_V_per_m2": 8.14, "asymmetry": 0.04, "Vzz_axis": "at 57° to its shortest bond (to Pd)", "isotope": "137Ba", "quadrupole_coupling_size_MHz": 46.5, "highest_NQR_line_MHz": 23.2}, "Pd": {"Vzz_1e21_V_per_m2": 6.67, "asymmetry": 0.3, "isotope": "105Pd", "quadrupole_coupling_size_MHz": 106, "highest_NQR_line_MHz": 31.4}, "Ag1": {"Vzz_1e21_V_per_m2": 6.95, "asymmetry": 0.98}, "Ag2": {"Vzz_1e21_V_per_m2": 9.25, "asymmetry": 0.6}}}, "structure": {"cell": {"a": 13.502, "b": 4.72, "c": 13.296}, "sites": [["Ba", "4c", 0.0534, 0.25, 0.1305], ["Ba", "4c", 0.2264, 0.25, 0.8024], ["Ba", "4c", 0.3851, 0.25, 0.0543], ["Pd", "4c", 0.1242, 0.25, 0.3736], ["Ag", "4c", 0.3, 0.25, 0.4945], ["Ag", "4c", 0.4788, 0.25, 0.8144]], "relaxed_in": "r²SCAN", "starting_structure": "a calculated one from the Alexandria database"}, "ground_state": {"method": "r²SCAN", "program": "our DFT code", "energy_above_hull_meV_per_atom": 11, "magnetic_order": "none"}, "notes_on_the_results": {"notes": ["At Pd, Ag1 and Ag2, a coarser mesh of k-points may change the gradient by up to a quarter, or by 0.04 × 10²¹ V/m² where it is small.", "Where the asymmetry is near 1, Vzz's sign and axis say little."]}, "run_times": {"this_property": ["Our DFT code, r²SCAN single point with electric field gradients, 2 runs (24 atoms): 54 s (108 k-points) and 92 s (224 k-points) on 16 vCPUs (Intel Xeon)."]}}